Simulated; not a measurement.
{"series": "Knocking atoms off bare Cu(100), then modified (added Cl: 1 in the cell, or 1.0 per nm²), along the normal", "what_changes": "the kicked atoms", "about": "These values are gathered from the members' own records, and the series may have further members that aren't given here. A pair of members is compared in the methods that have both. The methods disagree on it if two put it in opposite orders, each by more than any stated margin, and it's otherwise too close to tell if one is within that margin. Signs are counted likewise. A percentage is null where the mean size is within the margin. Agreement between methods doesn't show that they're right.", "quantities": [{"quantity": "the least kick that takes it off, in eV", "methods_and_checks": ["Molecular dynamics in r²SCAN in VASP, on few k-points, with each threshold found to within 3%. Where surfaces are compared, each has one site, chosen for its few bonds to the host, and beside a foreign atom if any is. It needn't be the easiest site. A group's atoms all get the same velocity, and the threshold for a recoil of just one of them could be quite different. A sample was searched again in other functionals. Three thresholds in r²SCAN were checked against electron-beam damage. A threshold's largest part is the energy to free an atom, which was checked by 24 elements' cohesive energies, without zero-point or spin–orbit terms. In r²SCAN those are a mean of 0.36 eV (6%) off, and the differences between elements 0.51 eV (25%), of which 94% have the right sign. The three thresholds meet the marks that were set beforehand, but those differences miss theirs, of 20%, so a comparison between elemental solids is rough."], "members": [{"member": "Cl from atom 80, with 4 bonds to Cu", "note": "Its own record lists doubts.", "r²SCAN": 3.67}, {"member": "Cu from atom 64, with 9 bonds to Cl and Cu", "note": "It probably has to squeeze past another atom.", "r²SCAN": 5.2}, {"member": "CuCl from atom 64, with 11 bonds to Cu", "r²SCAN": 4.97}]}, {"quantity": "the frozen removal energy, in eV", "methods_and_checks": ["In VASP, on few k-points. The energy to take the kicked atoms far away with every atom frozen, theirs and the slab's, as single points on the r²SCAN structure. The slab and the free atoms are each neutral, and each the lowest that a few starting spins led to. The other methods start from r²SCAN's electronic states, and only rVV10 has long-range dispersion. Nothing relaxes, so it's more than a desorption energy. It can't be measured."], "members": [{"member": "Cl from atom 80, with 4 bonds to Cu", "note": "Its own record lists doubts.", "r²SCAN": 3.6, "r²SCAN+rVV10": 3.78, "PBEsol": 3.84, "RPBE": 2.99}, {"member": "Cu from atom 64, with 9 bonds to Cl and Cu", "r²SCAN": 4.38, "r²SCAN+rVV10": 4.66, "PBEsol": 4.67, "RPBE": 3.23}, {"member": "CuCl from atom 64, with 11 bonds to Cu", "r²SCAN": 5.11, "r²SCAN+rVV10": 5.52, "PBEsol": 5.32, "RPBE": 3.48}], "agreement": {"margin": 0.1, "all methods": {"on_each_member's_sign": {"agree": 3, "disagree": 0}, "on_each_pair's_order": {"agree": 3, "disagree": 0}}, "r²SCAN+rVV10 against r²SCAN": {"on_each_member's_sign": {"agree": 3, "disagree": 0}, "on_each_pair's_order": {"agree": 3, "disagree": 0}, "mean_difference": 0.29, "mean_absolute_difference_as_percent_of_the_mean_size": 6.6, "mean_absolute_difference_in_changes_between_members_as_percent_of_their_mean_size": 15.2}, "PBEsol against r²SCAN": {"on_each_member's_sign": {"agree": 3, "disagree": 0}, "on_each_pair's_order": {"agree": 3, "disagree": 0}, "mean_difference": 0.247, "mean_absolute_difference_as_percent_of_the_mean_size": 5.7, "mean_absolute_difference_in_changes_between_members_as_percent_of_their_mean_size": 5.3}, "RPBE against r²SCAN": {"on_each_member's_sign": {"agree": 3, "disagree": 0}, "on_each_pair's_order": {"agree": 3, "disagree": 0}, "mean_difference": -1.13, "mean_absolute_difference_as_percent_of_the_mean_size": 25.9, "mean_absolute_difference_in_changes_between_members_as_percent_of_their_mean_size": 67.5}}}]}